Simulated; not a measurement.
{"series": "A film of tetragonal (P4mm) PbTiO₃ (001), 9 cation planes thick, ending in TiO₂, at the polar bulk's lattice, between two like electrodes", "what_changes": "both electrodes", "about": "These values are gathered from the members' own records, and the series may have further members that aren't given here. A pair of members is compared in the methods that have both. The methods disagree on it if two put it in opposite orders, each by more than any stated margin, and it's otherwise too close to tell if one is within that margin. Signs are counted likewise. A percentage is null where the mean size is within the margin. Agreement between methods doesn't show that they're right.", "quantities": [{"quantity": "the upward polarisation in the film's middle, as a share of the bulk's at the same strain, after relaxing from the upward state", "methods_and_checks": ["Each is a shorted, periodic stack at 0 K, relaxed in r²SCAN+rVV10 in VASP from one domain, with interfaces that the learned potential PET-MAD proposed. The other methods are single points on that structure. The electrodes are strained onto the film, by amounts and in cells that can differ between members. An alloy is one ordered arrangement. A stack with an electrode of pure Fe, Co or Ni has collinear spin, and any other has no spin, even if it's magnetic. The barriers' changes on switching also miss our mark. Eight are a mean of 0.7 eV (130%) from measured ones, which is worse than guessing no change. SrRuO₃'s screening length on BaTiO₃ is 2.1 and 3.4 times two measured ones. An electrode twice as thick moved two stacks' changes by 0.05 eV (14 and 10%). Faces of nearly the same energy can have very different barriers, and the search can miss a lower one. Between HfO₂, Hf₀.₅Zr₀.₅O₂ and ZrO₂ on one electrode, beyond the usual shift between those films, 30% of the barriers differed by over 0.25 eV (14% of their mean), and the worst by 2.5 eV, which can reverse the change on switching. So such a difference may come from the face that was found, and not from the film or electrode."], "members": [{"member": "Pt(001)", "note": "Its cell has 15 Å², with an electrode strained by up to 1%. It has doubts on carriers that may spill into the film in r²SCAN+rVV10 and its thinness.", "r²SCAN+rVV10": 0.8}, {"member": "SrO-ended SrRuO₃(001)", "note": "Its cell has 15 Å², with an electrode strained by up to 1%. Polarised upwards: Its middle lost most of its polarisation across the film. It has doubts on spin and its thinness.", "r²SCAN+rVV10": 0.01}]}]}